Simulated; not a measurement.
{"formula": "Y2Mo3O12", "space_group": "Pbcn", "property": "surface energy and band edges", "of": {"face": "(0 1 1)", "termination": "2 O (out of 3 O), with Mo (out of MoO) at 1.01 Å, O (out of MoO) at 1.13 Å, O at 1.23 Å, O at 1.61 Å, O at 1.72 Å, O at 1.84 Å, O (out of 3 O) at 2.20 Å, O at 2.49 Å, Y2Mo2 at 2.64 Å, 6 O at 2.85 Å, Y2Mo2 at 3.06 Å, O at 3.22 Å, 3 O at 3.54 Å, O at 3.87 Å, O at 3.98 Å, O at 4.09 Å, O at 4.47 Å, MoO at 4.57 Å, MoO at 4.69 Å, O at 4.79 Å, O at 5.17 Å, O at 5.28 Å, O at 5.40 Å, 3 O at 5.73 Å and O at 6.05 Å beneath it as cut"}, "method": {"name": "r²SCAN on a slab, with HSE06 for the band edges that are marked so", "program": "dft", "known_error": "In our tests on ten faces, ionisation energies were on average 0.4 eV off in HSE06 and 0.8 in r²SCAN, and up to 1.1 and 1.7 too low (MgO), and seven faces' affinities 0.3 and 0.4 eV off on average, and up to 0.9 and 1.2; the surface energy is untested."}, "notes": ["The band edges are the crystal's own, and leave out the face's states in the gap.", "The cut isn't flat, but goes round some atoms.", "The cut breaks 6.0 Y–O (2.24 to 2.26 Å) bonds per nm², for the two new faces together.", "The slab is bare and stoichiometric. A learned potential (PET-OMat) chose its cut and starting positions, from which r²SCAN relaxed it, with its middle held. A reconstruction may have been missed.", "The remaining notes are on the crystal's structure and ground state.", "A real form can lie above another if it is made at high pressure or temperature. DFT can also misrank two forms, as r²SCAN puts rutile above anatase, and hcp Co above bcc.", "In a wide-gap oxide of Ti, V, Nb, Ta, Mo or W, the gap in r²SCAN is typically 0 to 15% below the measured edge of absorption, by our tests."], "caution": "Some of these results are doubtful; see the notes after them.", "values": {"surface_energy_J_per_m2": 0.53, "ionisation_energy_eV": 8.52, "electron_affinity_eV": 4.11, "ionisation_energy_hse06_eV": 9.3, "electron_affinity_hse06_eV": 3.82, "gap_at_face_eV": 4.02, "filled_surface_states_above_valence_top_eV": 0.4, "tensile_surface_stress_averaged_over_directions_N_per_m": 0.4, "outer_atoms_move_out_from_slab_middle_A": {"O": {"least": -2.45, "greatest": -0.1}}}, "structure": {"cell": {"a": 13.981, "b": 10.019, "c": 10.128}, "sites": [["Y", "8d", 0.118, 0.2492, 0.0327], ["Mo", "4c", 0, 0.974, 0.25], ["Mo", "8d", 0.1434, 0.3924, 0.3838], ["O", "8d", 0.0329, 0.3214, 0.4286], ["O", "8d", 0.0606, 0.1273, 0.865], ["O", "8d", 0.0835, 0.0762, 0.1675], ["O", "8d", 0.1395, 0.4338, 0.9111], ["O", "8d", 0.1645, 0.361, 0.215], ["O", "8d", 0.2353, 0.3212, 0.4802]], "relaxed_in": "r²SCAN", "starting_structure": "a calculated one from the Materials Project", "slab": {"atoms": 204, "thickness_A": 21.4, "surface_cell": {"a": 13.98, "b": 14.25, "gamma": 90.0}}}, "ground_state": {"method": "r²SCAN", "program": "dft", "energy_above_hull_meV_per_atom": 8, "magnetic_order": "none"}, "notes_on_the_results": {"notes": ["Relaxing moves O atoms by up to 3.2 Å, so the values are of a face that has rearranged, and may no longer end as it was cut.", "Another cut of this face gives 0.59 J/m².", "The remaining notes are on the crystal's structure and ground state.", "The crystal lies 8 meV per atom above another structure of this formula, one built by analogy with a form of Sm₂Mo₃O₁₂, in space group C2/c."]}, "run_times": {"this_property": ["The learned potential PET-OMat, first guess at the structure, which DFT may not use (68 atoms): 16 s on 4 vCPUs (AMD EPYC).", "The learned potential PET-OMat, screening and relaxations of candidate slabs, 6 runs: from 10 s (at most 128 atoms) to 18 min (at most 200 atoms, 8 faces) on 16 vCPUs, summing to 40 min.", "r²SCAN relaxation in a fixed cell, 8 runs (4 k-points, cell with vacuum): from 43 s (68 atoms, 6 steps) to 9.2 min (204 atoms, 10 steps) on 16 vCPUs (AMD EPYC), summing to 44 min.", "r²SCAN single point, 15 runs: from 18 s (68 atoms, 2×2×2 k-mesh) to 3.3 min (204 atoms, 4 k-points, cell with vacuum) on 16 vCPUs (AMD EPYC), summing to 17 min.", "r²SCAN single point with band energies, 6 runs: from 15 s (68 atoms, 4 k-points, bands at 1 k-point) to 7.0 min (204 atoms, 4 k-points, bands at 14 k-points, cell with vacuum) on 16 vCPUs (AMD EPYC), summing to 23 min.", "HSE06 single point with band energies (68 atoms, 4 k-points, bands at 3 k-points): 71 s on 32 vCPUs (AMD EPYC).", "HSE06 single point (68 atoms, 4 k-points, cell with vacuum): 94 min on 16 vCPUs (AMD EPYC).", "HSE06 single point, 3 runs (136 atoms, cell with vacuum): from 77 min (1 k-point) to 2.0 h (2 k-points) on 32 vCPUs (Intel Xeon), summing to 5.0 h.", "Together these used 219 vCPU-hours.", "These runs were for 4 cuts of its faces together."]}}